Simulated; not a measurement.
{"formula": "RbMgHgBr5", "space_group": "C2/c", "property": "Bader charges", "method": {"name": "r²SCAN+rVV10, with Bader's analysis of the density", "program": "our DFT code", "known_error": "In our tests on over 100 crystals, our DFT code's and VASP's mean charges of an element differed by 0.01 e in the median, and by about 0.3 e at most, in perchlorates, where our DFT code's match a calculation with all the electrons."}, "notes": ["Sites are numbered by element in the order of the structure's list, and are given only where an element's atoms differ by 0.05 e or more.", "A Bader charge is not an oxidation state: in a salt it's usually smaller, and in an alloy it also counts how the atoms share the space.", "Our own script averages the atoms' charges, and gives any maximum of the density on a bond between two like atoms of a non-metal or metalloid to those atoms.", "The values leave out spin–orbit coupling.", "The remaining notes are on the crystal's structure and ground state.", "The gap of a halide in r²SCAN+rVV10 is typically 25 to 35% too narrow, by our tests."], "values": {"mean_charges_e": {"Rb": 0.86, "Mg": 1.72, "Hg": 0.71, "Br": -0.66}, "charges_of_unlike_sites_e": {"Br1": -0.83, "Br2": -0.62, "Br3": -0.61}, "mean_basin_volumes_Å3": {"Rb": 28.7, "Mg": 6.1, "Hg": 26.4, "Br": 39.2}}, "structure": {"cell": {"a": 9.087, "b": 12.283, "c": 9.829, "beta": 109.9}, "sites": [["Rb", "4e", 0, 0.3479, 0.25], ["Mg", "4a", 0, 0, 0], ["Hg", "4e", 0, 0.6815, 0.25], ["Br", "4e", 0, 0.0686, 0.25], ["Br", "8f", 0.1159, 0.1979, 0.5901], ["Br", "8f", 0.1965, 0.4337, 0.9635]], "relaxed_in": "r²SCAN+rVV10", "starting_structure": "a calculated one from the Alexandria database"}, "ground_state": {"method": "r²SCAN+rVV10", "program": "our DFT code", "energy_above_hull_meV_per_atom": 48, "magnetic_order": "none"}, "run_times": {"this_property": ["Our DFT code, r²SCAN+rVV10 single point with Bader charges (16 atoms, 84 k-points): 17 s on 16 vCPUs (Intel Xeon)."]}}